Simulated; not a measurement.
{"series": "TiBr* + H* → Ti* + HBr*, on the clean faces of conductors", "what_changes": "the face", "about": "These values are gathered from the members' own records, and the series may have further members that aren't given here. A pair of members is compared in the methods that have both. The methods disagree on it if two put it in opposite orders, each by more than any stated margin, and it's otherwise too close to tell if one is within that margin. Signs are counted likewise. A percentage is null where the mean size is within the margin. Agreement between methods doesn't show that they're right.", "quantities": [{"quantity": "the reaction's energy, in eV", "methods_and_checks": ["Plane-wave PAW DFT. rev-vdW-DF2 made the structures and vibrations, from starts that learned potentials proposed, and r²SCAN+rVV10, optB88-vdW and RPBE are single points on those structures. optB88-vdW is close kin to rev-vdW-DF2, so their agreement shows little, and RPBE has no dispersion, so it binds large fragments too weakly. A star marks what is adsorbed. Each fragment is alone in its cell on a clean face, where a film that grows is crowded and rough. Energies are electronic, with no zero-point energy unless they say so. Against 9 binding energies of H, O and small molecules on Ru, Rh and Ir, derived from measurements, the mean absolute error was 0.33 eV (29% of the mean size) in rev-vdW-DF2, 0.49 (43%) in r²SCAN+rVV10, 0.33 (29%) in optB88-vdW and 0.29 (25%) in RPBE. In rev-vdW-DF2, all of them were too strong. RPBE's error is mostly that of NH₃ and two alkanes, which it binds too weakly or not at all. In rev-vdW-DF2, 7 differences between them of over 0.2 eV (0.61 on average) were 25% off, and 100% had the right sign. So rev-vdW-DF2 missed our pass mark (0.2 eV and 25%, with differences under 50% off and 85% right in sign). Trends between faces are barely tested. No measured case had a halogen, a precursor or a large ligand, or was on Mo or a compound. In all 26 whole reactions that were checked against tabulated enthalpies (of metal halides, carbonyls and RuO₄), all four methods put the way from the gaseous precursor to the film too far uphill, by a mean 1.6 to 1.9 eV a molecule (47% to 57% of the mean size). Their spread doesn't show this error, and how it's shared among the steps is unknown."], "members": [{"member": "Al₃Ti(110)", "note": "TiBr* had the program's warning on its electronic state: unconfirmed state.", "rev-vdW-DF2": 2.27, "r²SCAN+rVV10": 2.49, "optB88-vdW": 2.3, "RPBE": 2.22}, {"member": "C49-TiSi₂(021)", "rev-vdW-DF2": 2.38, "r²SCAN+rVV10": 2.57, "optB88-vdW": 2.41, "RPBE": 2.26}, {"member": "C54-TiSi₂(111)", "rev-vdW-DF2": 2.22, "r²SCAN+rVV10": 2.28, "optB88-vdW": 2.26, "RPBE": 2.12}, {"member": "C54-TiSi₂(131)", "rev-vdW-DF2": 2.28, "r²SCAN+rVV10": 2.39, "optB88-vdW": 2.31, "RPBE": 2.2}, {"member": "TiSi(210)", "rev-vdW-DF2": 2.31, "r²SCAN+rVV10": 2.46, "optB88-vdW": 2.33, "RPBE": 2.21}, {"member": "γ-TiAl(110)", "note": "TiBr* has a moment, but r²SCAN+rVV10 would make the whole slab a magnet. So that method ran without spin, and its energy includes rev-vdW-DF2's change with spin, of -0.04 eV. Ti* has a moment, but r²SCAN+rVV10 would make the whole slab a magnet. So that method ran without spin, and its energy includes rev-vdW-DF2's change with spin, of -0.03 eV.", "rev-vdW-DF2": 2.58, "r²SCAN+rVV10": 2.8, "optB88-vdW": 2.61, "RPBE": 2.43}], "agreement": {"margin": 0.05, "all methods but RPBE": {"on_each_member's_sign": {"agree": 6, "disagree": 0}, "on_each_pair's_order": {"agree": 10, "disagree": 0, "too_close_to_tell": 5}}, "all methods": {"on_each_member's_sign": {"agree": 6, "disagree": 0}, "on_each_pair's_order": {"agree": 8, "disagree": 0, "too_close_to_tell": 7}}, "r²SCAN+rVV10 against rev-vdW-DF2": {"on_each_member's_sign": {"agree": 6, "disagree": 0}, "on_each_pair's_order": {"agree": 11, "disagree": 0, "too_close_to_tell": 4}, "mean_difference": 0.158, "mean_absolute_difference_as_percent_of_the_mean_size": 6.8, "mean_absolute_difference_in_changes_between_members_as_percent_of_their_mean_size": 54.2}, "optB88-vdW against rev-vdW-DF2": {"on_each_member's_sign": {"agree": 6, "disagree": 0}, "on_each_pair's_order": {"agree": 10, "disagree": 0, "too_close_to_tell": 5}, "mean_difference": 0.03, "mean_absolute_difference_as_percent_of_the_mean_size": 1.3, "mean_absolute_difference_in_changes_between_members_as_percent_of_their_mean_size": 4.6}, "RPBE against rev-vdW-DF2": {"on_each_member's_sign": {"agree": 6, "disagree": 0}, "on_each_pair's_order": {"agree": 9, "disagree": 0, "too_close_to_tell": 6}, "mean_difference": -0.1, "mean_absolute_difference_as_percent_of_the_mean_size": 4.3, "mean_absolute_difference_in_changes_between_members_as_percent_of_their_mean_size": 28.7}}}, {"quantity": "the barrier, as the rise from the reactants to the highest of them, the top and the products, in eV", "methods_and_checks": ["Plane-wave PAW DFT. rev-vdW-DF2 made the structures and vibrations, from starts that learned potentials proposed, and r²SCAN+rVV10, optB88-vdW and RPBE are single points on those structures. optB88-vdW is close kin to rev-vdW-DF2, so their agreement shows little, and RPBE has no dispersion, so it binds large fragments too weakly. A star marks what is adsorbed. Each fragment is alone in its cell on a clean face, where a film that grows is crowded and rough. Energies are electronic, with no zero-point energy unless they say so. Against 15 barriers of small molecules on Ru, Rh, Ir and NiAl, derived from measurements (three are those of functionals that match molecular beams, one of them RPBE), the mean absolute error was 0.41 eV (46% of the mean size) in rev-vdW-DF2, 0.50 (55%) in r²SCAN+rVV10, 0.35 (39%) in optB88-vdW and 0.16 (18%) in RPBE. On average rev-vdW-DF2 put the 7 from the gas 0.56 eV (77%) too low, the 5 splittings on the surface 0.29 eV (31%) too low and the 3 recombinations 0.28 eV (22%) too high. In rev-vdW-DF2, 29 differences between them of over 0.2 eV (0.87 on average) were 58% off, and 86% had the right sign. So rev-vdW-DF2 missed our pass mark (0.2 eV and 25%, with differences under 50% off and 85% right in sign). RPBE met it. Trends between faces are barely tested. No measured case had a halogen, a precursor or a large ligand, or was on Mo or a silicide. In all 26 whole reactions that were checked against tabulated enthalpies (of metal halides, carbonyls and RuO₄), all four methods put the way from the gaseous precursor to the film too far uphill, by a mean 1.6 to 1.9 eV a molecule (47% to 57% of the mean size). Their spread doesn't show this error, and how it's shared among the steps is unknown."], "members": [{"member": "Al₃Ti(110)", "note": "The saddle's mode hardly changes the reacting Ti–Br or Br–H distance, so it's mainly another motion, such as a turn, a slide or an approach to the slab. TiBr* had the program's warning on its electronic state: unconfirmed state. The minimum just before the top, with the reactants side by side, lies 0.30 eV below them apart, so the barrier from there is that much higher.", "rev-vdW-DF2": 2.44, "r²SCAN+rVV10": 2.55, "optB88-vdW": 2.48, "RPBE": 2.29}, {"member": "C49-TiSi₂(021)", "note": "On the lowest proposed path DFT couldn't converge this step's saddle, so the barrier is only an estimate, which may be too high or too low. ", "rev-vdW-DF2": 2.43, "r²SCAN+rVV10": 2.63, "optB88-vdW": 2.46, "RPBE": 2.26}, {"member": "C54-TiSi₂(111)", "rev-vdW-DF2": 2.22, "r²SCAN+rVV10": 2.28, "optB88-vdW": 2.26, "RPBE": 2.12}, {"member": "C54-TiSi₂(131)", "note": "On the lowest proposed path DFT found no saddle, and its products relaxed straight back to the reactants. The path may rise further, so the barrier is a lower bound for it.", "rev-vdW-DF2": 2.28, "r²SCAN+rVV10": 2.39, "optB88-vdW": 2.31, "RPBE": 2.2}, {"member": "TiN(100)", "note": "On the lowest proposed path DFT found no saddle, and its products relaxed straight back to the reactants. The path may rise further, so the barrier is a lower bound for it. No minimum was found for HBr on this face, so the barrier leaves out the products. With HBr as a gas they lie 2.52 eV above the reactants in rev-vdW-DF2, and 0.49 eV above this top, so freeing it takes at least that much more.", "rev-vdW-DF2": 2.03, "r²SCAN+rVV10": 2.6, "optB88-vdW": 2.18, "RPBE": 2.15}, {"member": "TiSi(210)", "note": "On the lowest proposed path DFT found no saddle, and its products relaxed straight back to the reactants. The path may rise further, so the barrier is a lower bound for it.", "rev-vdW-DF2": 2.45, "r²SCAN+rVV10": 2.58, "optB88-vdW": 2.47, "RPBE": 2.35}, {"member": "γ-TiAl(110)", "note": "On the lowest proposed path DFT couldn't converge this step's saddle, so the barrier is only an estimate, which may be too high or too low. TiBr* has a moment, but r²SCAN+rVV10 would make the whole slab a magnet. So that method ran without spin, and its energy includes rev-vdW-DF2's change with spin, of -0.04 eV. Ti* has a moment, but r²SCAN+rVV10 would make the whole slab a magnet. So that method ran without spin, and its energy includes rev-vdW-DF2's change with spin, of -0.03 eV. The top has a moment, but r²SCAN+rVV10 would make the whole slab a magnet. So that method ran without spin, and its energy includes rev-vdW-DF2's change with spin, of -0.04 eV. ", "rev-vdW-DF2": 2.58, "r²SCAN+rVV10": 2.8, "optB88-vdW": 2.61, "RPBE": 2.43}], "agreement": {"margin": 0.05, "all methods but RPBE": {"on_each_member's_sign": {"agree": 7, "disagree": 0}, "on_each_pair's_order": {"agree": 12, "disagree": 2, "too_close_to_tell": 7}}, "all methods": {"on_each_member's_sign": {"agree": 7, "disagree": 0}, "on_each_pair's_order": {"agree": 12, "disagree": 2, "too_close_to_tell": 7}}, "r²SCAN+rVV10 against rev-vdW-DF2": {"on_each_member's_sign": {"agree": 7, "disagree": 0}, "on_each_pair's_order": {"agree": 13, "disagree": 2, "too_close_to_tell": 6}, "mean_difference": 0.2, "mean_absolute_difference_as_percent_of_the_mean_size": 8.5, "mean_absolute_difference_in_changes_between_members_as_percent_of_their_mean_size": 81.1}, "optB88-vdW against rev-vdW-DF2": {"on_each_member's_sign": {"agree": 7, "disagree": 0}, "on_each_pair's_order": {"agree": 17, "disagree": 0, "too_close_to_tell": 4}, "mean_difference": 0.0486, "mean_absolute_difference_as_percent_of_the_mean_size": 2.1, "mean_absolute_difference_in_changes_between_members_as_percent_of_their_mean_size": 18.5}, "RPBE against rev-vdW-DF2": {"on_each_member's_sign": {"agree": 7, "disagree": 0}, "on_each_pair's_order": {"agree": 16, "disagree": 0, "too_close_to_tell": 5}, "mean_difference": -0.09, "mean_absolute_difference_as_percent_of_the_mean_size": 5.3, "mean_absolute_difference_in_changes_between_members_as_percent_of_their_mean_size": 46.7}}}]}